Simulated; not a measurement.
{"formula": "TaOI2", "space_group": "C2/m", "property": "lattice thermal conductivity", "of": {"temperature_K": 300}, "method": {"name": "the phonons' Boltzmann equation with three-phonon, four-phonon and isotope scattering, and wave-like tunnelling between branches, on forces from r²SCAN+rVV10", "program": "The DFT code, phono3py 4.13 and FourPhonon 1.3, with our own scripts for the force constants", "known_error": "In our test of r²SCAN+rVV10 near 300 K on 14 crystals of layers or chains, and none of molecules, it was typically a factor of 1.4 from the measured value, and mostly too high."}, "notes": ["The conductivity is a mean over directions, for the perfect lattice as it is at 0 K, whether or not that survives to this temperature.", "The force constants were fitted to the forces in 178 randomly displaced supercells, with Born charges found by perturbation theory with r²SCAN.", "Across weak bonds the value is the least sure: in three layered crystals, other random supercells moved it by 11 to 24%, and the ratio of the best direction to the worst by up to 37%.", "The strongest bonds set the cubic forces' share, which says little of a loosely held atom.", "The carriers' medians are weighted by the heat that each mode carries, and that of the free path needn't be the product of the other two. These medians follow whichever modes still carry the heat, so more scattering can raise them.", "The carriers' speed along a direction is only its part that way, and the figures that name no direction are of the mean.", "Branches are counted from the lowest at each wavevector.", "The phonons' mesh has 1,530 wavevectors, and a listed mode's share of the heat is that of all its equivalent wavevectors together. The modes nearest Γ also stand for the longer waves that the mesh misses, so their shares, and those of the lowest frequencies, depend on the mesh.", "Tunnelling between branches is in the conductivity, and is left out of the shares of the heat and of the medians.", "The grains' walls are taken to scatter every phonon. The values by axis within one grain include tunnelling.", "The crystal is taken as perfectly ordered, and any mixing of its elements on one kind of site, as in a solid solution, would usually lower the conductivity, and greatly if their masses differ widely.", "An element's sites are numbered in the order in which the structure lists them.", "Wavevectors q are in the reciprocal axes of the conventional cell.", "The values leave out spin–orbit coupling.", "The remaining notes are on the crystal's structure and ground state.", "The gap of a halide in r²SCAN+rVV10 is typically 25 to 35% too narrow, by our tests."], "structure": {"cell": {"a": 15.443, "b": 3.864, "c": 7.461, "beta": 105.29}, "sites": [["Ta", "4i", 0.0004, 0, 0.2945], ["O", "4i", 0.5007, 0, 0.2874], ["I", "4i", 0.1263, 0, 0.0679], ["I", "4i", 0.1547, 0, 0.5863]], "relaxed_in": "r²SCAN+rVV10", "starting_structure": "a measured one from the Crystallography Open Database"}, "values": {"conductivity_W_per_m_K": 13, "conductivity_by_axis_W_per_m_K": {"a": 1.8, "b": 25, "c": 13}, "principal_conductivities_W_per_m_K": [1.0, 13, 25], "isotopically_pure_conductivity_W_per_m_K": 13, "conductivity_in_100_nm_grains_W_per_m_K": 8.8, "conductivity_by_axis_within_one_100_nm_grain_W_per_m_K": {"a": 0.98, "b": 18, "c": 7.6}, "frequency_below_which_heat_is_carried_in_100_nm_grains_cm-1": {"50%": 79, "90%": 238}, "percent_of_heat_by_the_lowest_three_branches_in_100_nm_grains": 40, "lattice_thermal_diffusivity_mm2_per_s": 9.2, "isochoric_heat_capacity_MJ_per_m3_K": 1.4, "heat_carriers": {"median_free_path_nm": 40, "median_speed_km_per_s": 2.7, "median_lifetime_ps": 15, "percent_of_heat_capacity_that_carries_half_the_heat": 6.7}, "heat_carriers_along_the_best_direction": {"median_speed_km_per_s": 4.7, "median_lifetime_ps": 8.9, "percent_of_heat_capacity_that_carries_half_the_heat": 3.6}, "heat_carriers_along_the_worst_direction": {"median_speed_km_per_s": 1.0, "median_lifetime_ps": 73, "percent_of_heat_capacity_that_carries_half_the_heat": 0.14}, "frequency_below_which_heat_is_carried_cm-1": {"50%": 64, "90%": 191}, "percent_of_heat_by_frequency_cm-1": {"0 to 50": 39, "50 to 100": 34, "100 to 150": 10, "150 to 200": 9, "200 to 250": 3, "250 to 300": 1, "over 300": 5}, "percent_of_heat_by_branch": {"1": 11, "2": 25, "3": 15, "4": 4, "5": 3, "6": 2, "7 to 24": 40}, "modes_that_carry_the_most_heat": [{"branch": 2, "at": "q = (0, 0, 1/9)", "equivalent_wavevectors": 2, "frequency_cm-1": 10, "speed_km_per_s": 1.8, "lifetime_ps": 1300, "percent_of_heat": 1.9}, {"branch": 2, "at": "q = (1/5, 0, −1/9)", "equivalent_wavevectors": 2, "frequency_cm-1": 10, "speed_km_per_s": 1.7, "lifetime_ps": 770, "percent_of_heat": 1.0}, {"branch": 2, "at": "q = (0, 1/17, 1/9)", "equivalent_wavevectors": 4, "frequency_cm-1": 21, "speed_km_per_s": 3.7, "lifetime_ps": 79, "percent_of_heat": 0.8}, {"branch": 2, "at": "q = (1/5, 1/17, −1/9)", "equivalent_wavevectors": 4, "frequency_cm-1": 22, "speed_km_per_s": 3.5, "lifetime_ps": 77, "percent_of_heat": 0.7}, {"branch": 3, "at": "q = (0, 0, 1/9)", "equivalent_wavevectors": 2, "frequency_cm-1": 20, "speed_km_per_s": 3.9, "lifetime_ps": 96, "percent_of_heat": 0.6}, {"branch": 2, "at": "q = (0, 1/17, 0)", "equivalent_wavevectors": 2, "frequency_cm-1": 8, "speed_km_per_s": 1.6, "lifetime_ps": 500, "percent_of_heat": 0.6}, {"branch": 3, "at": "q = (1/5, 0, −1/9)", "equivalent_wavevectors": 2, "frequency_cm-1": 21, "speed_km_per_s": 3.8, "lifetime_ps": 86, "percent_of_heat": 0.5}, {"branch": 2, "at": "q = (0, 2/17, 1/9)", "equivalent_wavevectors": 4, "frequency_cm-1": 25, "speed_km_per_s": 3.2, "lifetime_ps": 78, "percent_of_heat": 0.5}], "heat_capacity_weighted_anharmonic_linewidth_percent_of_frequency": 0.95, "cubic_forces_at_classical_thermal_displacements_percent_of_harmonic": 17, "four_phonon_percent_of_heat_carrying_phonons_scattering": 12, "tunnelling_percent_of_conductivity": 1}, "ground_state": {"method": "r²SCAN+rVV10", "program": "dft", "energy_above_hull_meV_per_atom": 0, "magnetic_order": "none"}, "notes_on_the_results": {"notes": ["The direction of the lowest principal value lies along the normal to b and c.", "The conductivity would be 22% higher without four-phonon scattering, and 14% lower in the relaxation-time approximation.", "Our own correction for the longest sound waves, which phono3py's mesh samples poorly, gives 4% of the conductivity.", "By the fitted force constants, the lowest optical mode at Γ is 57 cm⁻¹, moving the atoms mostly along b, with 100% of its kinetic energy on I (86% on I1 and 14% on I2); and the lowest mode of the waves that double the cell, at the zone-boundary point q = (1, 0, 0), is 19 cm⁻¹, moving the atoms mostly along b, with 49% of its kinetic energy on I (26% on I1 and 23% on I2) and 47% on Ta. Under 40 cm⁻¹ the fit can be off by tens of cm⁻¹, and can hide a weak instability. A mode can be low because its atoms are heavy, so these shares needn't show which atom is held most loosely.", "A separate calculation of its harmonic spectrum, by frozen waves, found no imaginary mode at its own wavevectors."]}, "run_times": {"this_property": ["Drawing of randomly displaced supercells: 2 s on 4 vCPUs (AMD EPYC).", "r²SCAN+rVV10 single point, 138 runs: from 8 s (32 atoms, 2×2×2 k-mesh) to 28 s (40 atoms, 18 k-points) on 16 vCPUs, summing to 31 min.", "r²SCAN+rVV10 single point, 44 runs (24 atoms): from 16 s (2×2×2 k-mesh) to 28 s (12 k-points) on 4 vCPUs (AMD EPYC), summing to 16 min.", "r²SCAN DFPT permittivity and Born charges with their ground state (8 atoms, 120 k-points, further k-points of its own for the field's response): 36 s on 16 vCPUs (AMD EPYC).", "phono3py and FourPhonon, phonon Boltzmann transport with three-phonon scattering and randomly sampled four-phonon processes, after a fit of force constants to given forces (8 atoms, 1,530 three-phonon q-points): 6.4 min on 16 vCPUs (AMD EPYC).", "Together these used 11 vCPU-hours."]}}